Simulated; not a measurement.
{"formula": "Ca2Au3InAl4", "space_group": "P-4m2", "property": "relaxed structure and formation energy", "method": {"name": "r²SCAN", "program": "our DFT code", "known_error": "On alloys and other crystals with few anions or none in our tests, it missed measured formation enthalpies by 0.05 eV per atom and volumes by 1.5% on average. Its competing phases and elements may have used any of our builds. Put on one zero, their energies agreed within 0.13 meV per atom in nine of ten, but about one magnetic run in fifty ended in another state."}, "notes": ["A learned potential took the relaxation's first steps, and DFT finished it. No distortion of lower symmetry was looked for, except any that an order of spins or orbitals brings, so the crystal may be unstable against one.", "The values with spin–orbit coupling rest on a further run, with no atom moved. All the others leave it out. In our tests on six compounds, our DFT code and VASP differed by 0.01 eV per atom on average in the coupling's effect on the formation energy.", "The hull is built from a list of measured and predicted phases of these elements, in the same method. Most of those were relaxed by a learned potential and then loosely by DFT, which in a few left the potential's cell as it was.", "In our tests the cohesive energies of 22 transition metals missed by 0.4 eV per atom on average, and a compound carries its elements' errors in proportion.", "The states at the Fermi level are averaged over about 0.1 eV.", "A label such as Au1 counts that element's sites, in the structure's order.", "The formation energy is relative to fcc Ca, fcc Au, tetragonal In and fcc Al.", "Our list of phases has no other structure of this formula, so none was compared."], "values": {"formation_energy_eV_per_atom": -0.606, "energy_above_hull_meV_per_atom": 45, "cohesive_energy_eV_per_atom": 3.73, "band_gap_eV": 0.0, "states_at_fermi_level_per_eV_per_atom": 0.41, "unenhanced_sommerfeld_coefficient_mJ_per_K2_per_mol_of_atoms": 0.97, "density_g_per_cm3": 7.16, "volume_Å3_per_atom": 20.74, "magnetic_order": "none", "formation_energy_with_spin_orbit_eV_per_atom": -0.632, "band_gap_with_spin_orbit_eV": 0.0, "states_at_fermi_level_with_spin_orbit_per_eV_per_atom": 0.41, "dimensions_of_bonding": 3, "is_polar": false, "nearest_neighbours_Å": {"Au–Al": 2.48, "In–Al": 2.71, "Ca–Al": 3.3}, "neighbours": {"Ca": "8 Al (4 at 3.30 and 4 at 3.45 Å), 6 Au (4 at 3.33 and 2 at 3.56 Å) and 2 In at 3.56 Å", "Au1": "4 Al at 2.71 Å, 4 In at 3.07 Å and 4 Ca at 3.56 Å [distorted cuboctahedron]", "Au2": "5 Al (1 at 2.48 and 4 at 2.58 Å) and 4 Ca at 3.33 Å", "In": "4 Al at 2.71 Å, 4 Au at 3.07 Å and 4 Ca at 3.56 Å [distorted cuboctahedron]", "Al1 and Al2": "4 Au at 2.58 Å, 4 Al at 3.07 Å and 4 Ca at 3.45 Å [distorted cuboctahedron]", "Al3": "3 Au (1 at 2.48 and 2 at 2.71 Å), 2 In at 2.71 Å and 4 Ca at 3.30 Å"}, "lowest_mixture_of_other_formulas": [{"formula": "Ca4Au9Al13", "space_group": "P-6m2", "share_of_atoms": 0.612, "formation_energy_eV_per_atom": -0.639, "structure_is_by_analogy": true}, {"formula": "Ca2Au3Al4", "space_group": "Pnma", "share_of_atoms": 0.212, "formation_energy_eV_per_atom": -0.687, "structure_is_by_analogy": true}, {"formula": "CaIn2", "space_group": "P6_3/mmc", "share_of_atoms": 0.123, "formation_energy_eV_per_atom": -0.594, "structure_is_from": "the Materials Project"}, {"formula": "CaAuIn", "space_group": "Pnma", "share_of_atoms": 0.053, "formation_energy_eV_per_atom": -0.765, "structure_is_from": "the Materials Project"}], "energy_above_that_mixture_meV_per_atom": 45}, "structure": {"cell": {"a": 4.341, "c": 11.004}, "sites": [["Ca", "2g", 0, 0.5, 0.2562], ["Au", "1a", 0, 0, 0], ["Au", "2g", 0, 0.5, 0.6276], ["In", "1b", 0.5, 0.5, 0], ["Al", "1c", 0.5, 0.5, 0.5], ["Al", "1d", 0, 0, 0.5], ["Al", "2g", 0, 0.5, 0.8531]], "relaxed_in": "r²SCAN", "before_relaxation": {"source": "a calculated one from the Alexandria database", "space_group": "P-4m2", "cell": {"a": 4.345, "c": 11.228}, "sites": [["Ca", "2g", 0, 0.5, 0.2562], ["Au", "1a", 0, 0, 0], ["Au", "2g", 0, 0.5, 0.6292], ["In", "1b", 0.5, 0.5, 0], ["Al", "1c", 0.5, 0.5, 0.5], ["Al", "1d", 0, 0, 0.5], ["Al", "2g", 0, 0.5, 0.8522]]}}, "notes_on_the_results": {"notes": ["No lower state came from starting with parallel spins."]}, "run_times": {"relaxation_and_ground_state": ["The learned potential PET-MAD, first guess at the structure, which DFT may not use (10 atoms): 14 s on 4 vCPUs (AMD EPYC).", "Our DFT code, r²SCAN single point, 5 runs (10 atoms): from 13 s (144 k-points, light settings) to 23 s (432 k-points) on 4 vCPUs (AMD EPYC), summing to 91 s.", "Our DFT code, r²SCAN relaxation (10 atoms, 196 k-points, 4 steps): 14 s on 16 vCPUs (AMD EPYC).", "Our DFT code, r²SCAN single point with band energies (10 atoms, 256 k-points, bands at 121 k-points): 14 s on 16 vCPUs (AMD EPYC).", "Our DFT code, r²SCAN single point with density of states (10 atoms, 147 k-points, 1,176-point k-mesh for the density of states): 12 s on 16 vCPUs (AMD EPYC).", "Our DFT code, r²SCAN+SOC single point with density of states (10 atoms, 147 k-points, 1,176-point k-mesh for the density of states): 31 s on 16 vCPUs (AMD EPYC).", "Together these used 26 vCPU-minutes."]}}